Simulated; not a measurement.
{"formula": "Ti3Ni4Bi2Sb2", "space_group": "I-42m", "property": "Seebeck coefficient against doping and temperature", "of": {"carriers": "holes"}, "method": {"name": "Boltzmann equation at a constant relaxation time, on r²SCAN's bands with spin–orbit coupling", "program": "The DFT code and BoltzTraP2 26.3.1", "known_error": "In our tests on 18 doped crystals with gaps under 1 eV in r²SCAN, it missed 76 measured coefficients by 24 μV/K in the median, and nine in ten by under 100."}, "notes": ["BoltzTraP2 interpolated the bands from 162 k-points that symmetry leaves distinct, and misses further points near the edges by about 2 meV.", "In an intermetallic compound of a transition metal, HSE06 can make the gap far too wide.", "Each mass is that of one parabolic band with as many holes and the same conductivity or Seebeck coefficient. Those are of the holes alone, and count the undoped crystal's own among them.", "While one sign of carrier conducts, the coefficient depends on how the relaxation time changes with energy, and not on its length. The second set of values has scattering in proportion to the density of states, which in doped crystals missed measurements by more, nearly always falling short, and sometimes had the wrong sign.", "Doping only moves the Fermi level in the static crystal's bands, which is crude at 10²¹ per cm³. Phonon drag and polarons are left out, and whether the crystal can be so doped or so heated isn't calculated."], "caution": "Some of these results are doubtful; see the notes after them.", "values": {"net_doping_per_cm3": [1e+18, 1e+19, 1e+20, 1e+21], "seebeck_coefficient_microvolt_per_K": {"300 K": [568, 370, 174, 53], "600 K": [276, 439, 256, 107], "900 K": [-21, 116, 305, 156]}, "seebeck_coefficient_with_scattering_by_density_of_states_microvolt_per_K": {"300 K": [547, 350, 155, -34], "600 K": [348, 398, 206, 14], "900 K": [96, 190, 242, 62]}, "seebeck_coefficient_by_axis_microvolt_per_K": {"a": {"300 K": [568, 370, 173, 42], "600 K": [408, 437, 248, 90], "900 K": [90, 206, 298, 138]}, "c": {"300 K": [580, 387, 235, 208], "600 K": [-475, 490, 472, 252], "900 K": [-336, -239, 382, 269]}}, "conductivity_over_relaxation_time_1e18_per_ohm_m_s": {"300 K": [0.03, 0.3, 2.9, 19], "600 K": [0.051, 0.25, 2.3, 16], "900 K": [0.47, 0.5, 1.8, 13]}, "conductivity_over_relaxation_time_by_axis_1e18_per_ohm_m_s": {"a": {"300 K": [0.044, 0.44, 4.3, 27], "600 K": [0.066, 0.36, 3.4, 22], "900 K": [0.53, 0.6, 2.4, 17]}, "c": {"300 K": [0.00089, 0.0088, 0.079, 3.9], "600 K": [0.023, 0.026, 0.25, 5.0], "900 K": [0.37, 0.3, 0.48, 5.4]}}, "undoped_seebeck_coefficient_microvolt_per_K": {"300 K": 171, "600 K": 26, "900 K": -37}, "undoped_seebeck_coefficient_with_scattering_by_density_of_states_microvolt_per_K": {"300 K": 234, "600 K": 166, "900 K": 84}, "undoped_seebeck_coefficient_by_axis_microvolt_per_K": {"a": {"300 K": 630, "600 K": 229, "900 K": 75}, "c": {"300 K": -1094, "600 K": -576, "900 K": -344}}, "undoped_conductivity_over_relaxation_time_1e18_per_ohm_m_s": {"300 K": 7.2e-05, "600 K": 0.044, "900 K": 0.47}, "undoped_conductivity_over_relaxation_time_by_axis_1e18_per_ohm_m_s": {"a": {"300 K": 7.9e-05, "600 K": 0.049, "900 K": 0.52}, "c": {"300 K": 5.7e-05, "600 K": 0.033, "900 K": 0.38}}, "undoped_carriers_of_each_sign_per_cm3": {"300 K": 1400000000000000.0, "600 K": 9.8e+17, "900 K": 1.3e+19}, "fermi_level_below_the_valence_band_top_eV": {"300 K": [-0.11, -0.05, 0.02, 0.18], "600 K": [-0.25, -0.16, -0.03, 0.14], "900 K": [-0.28, -0.25, -0.12, 0.09]}, "conductivity_mass_in_electron_masses": {"300 K": [0.94, 0.94, 0.96, 1.5], "600 K": [1.2, 1.2, 1.2, 1.7], "900 K": [1.6, 1.6, 1.7, 2.1]}, "seebeck_mass_in_electron_masses": {"300 K": [1.8, 1.8, 1.6, 1.8], "600 K": [1.7, 1.7, 1.7, 2.0], "900 K": [1.9, 1.9, 1.9, 2.1]}, "highest_power_factor_over_relaxation_time_1e10_W_per_m_K2_s": {"300 K": 8.8, "600 K": 19, "900 K": 32}, "doping_at_that_power_factor_per_cm3": {"300 K": 1e+20, "600 K": 4e+20, "900 K": 1e+21}, "seebeck_coefficient_at_that_power_factor_microvolt_per_K": {"300 K": 171, "600 K": 151, "900 K": 156}, "gap_of_these_bands_eV": 0.57}, "structure": {"cell": {"a": 5.929, "c": 11.845}, "sites": [["Ti", "2a", 0, 0, 0], ["Ti", "4d", 0, 0.5, 0.25], ["Ni", "8i", 0.2351, 0.2351, 0.134], ["Bi", "4c", 0, 0.5, 0], ["Sb", "4e", 0, 0, 0.2635]], "relaxed_in": "r²SCAN", "starting_structure": "a calculated one from the Open Quantum Materials Database"}, "ground_state": {"method": "r²SCAN", "program": "dft", "energy_above_hull_meV_per_atom": 0, "magnetic_order": "none"}, "notes_on_the_results": {"notes": ["The undoped crystal's own electrons and holes change the coefficient by 10 μV/K or more up to 10¹⁹ per cm³ at 600 K and up to 10²⁰ at 900 K, and the second set's often at heavier doping and lower temperature too. Those values, of which some even have their sign reversed, hang on the gap, and on giving electrons and holes the same relaxation time. HSE06 gives these bands a gap of 0.63 eV.", "The bands have a gap of 0.57 eV, against a gap of 0.61 eV without spin–orbit coupling.", "Within 0.3 eV of their top, the valence bands have maxima at the zone-boundary point k = (0.5, 0.5, 0) (2 valleys, in one spin–orbit branch), at the zone-boundary point k = (0.5, 0.5, 0) (one valley, in one spin–orbit branch, 0.01 eV lower), at Γ (one valley, 0.17 eV lower), at Γ (one valley, 0.19 eV lower) and further off at other points. Here k is in the reciprocal axes of the conventional cell. Valleys with a barrier of under 15 meV between them count as one. Where the coupling parts the spins, a valley that is named for a point may lie beside it.", "The undoped values hang on the gap, and the coefficient above all on the assumption that electrons and holes have the same relaxation time. At 900 K the two sets disagree even in its sign, so the bands alone don't settle it. At 300 K they hold only for a perfect crystal, since a real one's defects can outnumber so few carriers. At 300 K the coefficient can be tens of μV/K off, since the sums count no state over 18 kT from the Fermi level.", "The values without an axis are for grains of all orientations side by side. It can conduct under 5% as well along c as it does at best, so the coefficient there is of little use, and a few carriers of the other sign can set it.", "The highest power factor is sought among the dopings of 10¹⁷ to 10²¹ per cm³ that give the coefficient the carriers' own sign, and leave the Fermi level within 0.5 eV of the gap. At 900 K it is still rising at one of those limits.", "The remaining notes are on the crystal's structure and ground state.", "Without spin–orbit coupling, a narrow gap in r²SCAN of a compound of Sb, Te, Hg or Tl can be too wide as well as too narrow."]}, "run_times": {"this_property": ["r²SCAN+SOC single point with band energies, 3 runs (11 atoms, 5×5×5 k-mesh): from 24 s (bands at 27 k-points) to 52 s (bands at 111 k-points) on 16 vCPUs, summing to 1.8 min.", "BoltzTraP2, band interpolation and Boltzmann transport (11 atoms, 34 bands, 162 irreducible k-points): 11 s on 4 vCPUs (Intel Xeon).", "BoltzTraP2, band interpolation and search for valleys (11 atoms, 34 bands, 162 irreducible k-points): 3 s on 4 vCPUs (Intel Xeon).", "Together these used 29 vCPU-minutes."]}}